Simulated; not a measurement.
{"formula": "Ni2Zn3", "space_group": "R-3m", "property": "Bader charges", "method": {"name": "r²SCAN, with Bader's analysis of the density", "program": "our DFT code", "known_error": "In our tests on over 100 crystals, our DFT code's and VASP's mean charges of an element differed by 0.01 e in the median, and by about 0.3 e at most, in perchlorates, where our DFT code's match a calculation with all the electrons."}, "notes": ["A Bader charge is not an oxidation state: in a salt it's usually smaller, and in an alloy it also counts how the atoms share the space.", "Our own script averages the atoms' charges, and gives any maximum of the density on a bond between two like atoms of a non-metal or metalloid to those atoms.", "Electrons between the atoms, as in an electride, count as an atom's unless the density has a maximum there."], "caution": "The crystal's structure or ground state is in some doubt; see the notes after the results.", "structure": {"cell": {"a": 4.022, "c": 12.877}, "sites": [["Ni", "6c", 0, 0, 0.3994], ["Zn", "3a", 0, 0, 0], ["Zn", "6c", 0, 0, 0.2058]], "relaxed_in": "r²SCAN", "starting_structure": "a calculated one from the Alexandria database"}, "values": {"mean_charges_e": {"Ni": -0.28, "Zn": 0.18}, "mean_basin_volumes_Å3": {"Ni": 12.4, "Zn": 11.8}}, "ground_state": {"method": "r²SCAN", "program": "our DFT code", "energy_above_hull_meV_per_atom": 44, "magnetic_order": "none"}, "notes_on_the_results": {"notes": ["The remaining notes are on the crystal's structure and ground state.", "Another structure of this formula, one from Alexandria in space group P4/mmm, lies 5 meV per atom below the crystal."]}, "run_times": {"this_property": ["Our DFT code, r²SCAN single point with Bader charges (5 atoms, 1,600 k-points): 19 s on 4 vCPUs (AMD EPYC)."]}}